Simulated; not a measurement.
{"formula": "C15H21BrO2", "space_group": "P2_1", "property": "relaxed structure and formation energy", "method": {"name": "r²SCAN+rVV10", "program": "dft", "known_error": "On molecular and organic crystals with hydrogen in our tests, none with a Hubbard U, it put 14 formation energies 0.1 eV per atom below their measured enthalpies, and made volumes 5% too small, on average. Its competing phases and elements may have used any of our builds. Put on one zero, their energies agreed within 0.13 meV per atom in nine of ten, but about one magnetic run in fifty ended in another state."}, "notes": ["The hull is built from a list of measured and predicted phases of these elements, in the same method. Most of those were relaxed by a learned potential and then loosely by DFT, which in a few left the potential's cell as it was.", "The formation energy leaves out zero-point energy, which matters with so much hydrogen.", "The cohesive energy is relative to free atoms, and not to free molecules.", "An organic compound can lie far above the hull and still keep, since its bonds change only over high barriers.", "The groups are judged by their atoms' distances, and leave out bonds to metals.", "A label such as C1 counts that element's sites, in the structure's order.", "The formation energy is relative to graphite, H₂ molecules, O₂ molecules and solid Br₂.", "Our list of phases has no other structure of this formula, so none was compared.", "In a crystal of molecules, the gap in r²SCAN+rVV10 was typically 35 to 45% narrower than by G₀W₀ in our tests."], "structure": {"cell": {"a": 5.398, "b": 9.107, "c": 13.298, "beta": 96.38}, "sites": [["C", "2a", 0.0089, 0, 0.205], ["C", "2a", 0.075, 0.9493, 0.5696], ["C", "2a", 0.0977, 0.5257, 0.8931], ["C", "2a", 0.1153, 0.4107, 0.7323], ["C", "2a", 0.121, 0.0648, 0.6534], ["C", "2a", 0.1402, 0.7887, 0.5942], ["C", "2a", 0.323, 0.4623, 0.9302], ["C", "2a", 0.3411, 0.3443, 0.7675], ["C", "2a", 0.3767, 0.8555, 0.8061], ["C", "2a", 0.3959, 0.0868, 0.6957], ["C", "2a", 0.4181, 0.7589, 0.6241], ["C", "2a", 0.4424, 0.3709, 0.8671], ["C", "2a", 0.4597, 0.0146, 0.7992], ["C", "2a", 0.4786, 0.2486, 0.7], ["C", "2a", 0.4953, 0.7485, 0.7376], ["H", "2a", 0.0101, 0.0397, 0.7155], ["H", "2a", 0.0369, 0.3964, 0.6543], ["H", "2a", 0.0476, 0.1684, 0.6212], ["H", "2a", 0.029, 0.7453, 0.6515], ["H", "2a", 0.0848, 0.725, 0.5257], ["H", "2a", 0.122, 0.4543, 0.4606], ["H", "2a", 0.1843, 0.0496, 0.2336], ["H", "2a", 0.1779, 0.9831, 0.5067], ["H", "2a", 0.1733, 0.8481, 0.7929], ["H", "2a", 0.3017, 0.2599, 0.2485], ["H", "2a", 0.3232, 0.7495, 0.2699], ["H", "2a", 0.3384, 0.5218, 0.1788], ["H", "2a", 0.3706, 0.0787, 0.855], ["H", "2a", 0.4061, 0.4855, 1.0062], ["H", "2a", 0.3796, 0.8224, 0.1045], ["H", "2a", 0.424, 0.8177, 0.8841], ["H", "2a", 0.4496, 0.637, 0.76], ["H", "2a", 0.4682, 0.4082, 0.5987], ["H", "2a", 0.4802, 0.1491, 0.4881], ["H", "2a", 0.4749, 0.3447, 0.4091], ["H", "2a", 0.5143, 0.0379, 0.6428], ["O", "2a", 0.4527, 0.3014, 0.5981], ["O", "2a", 0.4948, 0.6224, 0.5807], ["Br", "2a", 0.0619, 0.1558, 0.0222]], "relaxed_in": "r²SCAN+rVV10", "before_relaxation": {"source": "a measured one from the Crystallography Open Database", "space_group": "P2_1", "cell": {"a": 5.579, "b": 9.128, "c": 13.476, "beta": 95.89}, "sites": [["C", "2a", 0.0032, 0, 0.1989], ["C", "2a", 0.0797, 0.9502, 0.5722], ["C", "2a", 0.1057, 0.5251, 0.8969], ["C", "2a", 0.1136, 0.4114, 0.7374], ["C", "2a", 0.123, 0.0661, 0.6551], ["C", "2a", 0.1477, 0.7895, 0.5949], ["C", "2a", 0.325, 0.4639, 0.9307], ["C", "2a", 0.3355, 0.3461, 0.7682], ["C", "2a", 0.3847, 0.8564, 0.8037], ["C", "2a", 0.3921, 0.0897, 0.6951], ["C", "2a", 0.418, 0.7615, 0.6227], ["C", "2a", 0.4365, 0.373, 0.8663], ["C", "2a", 0.4594, 0.0166, 0.7963], ["C", "2a", 0.4665, 0.2519, 0.6992], ["C", "2a", 0.4971, 0.7498, 0.7344], ["H", "2a", 0.033, 0.037, 0.7116], ["H", "2a", 0.0411, 0.3949, 0.6714], ["H", "2a", 0.0557, 0.1607, 0.6293], ["H", "2a", 0.059, 0.7555, 0.6506], ["H", "2a", 0.093, 0.7296, 0.5357], ["H", "2a", 0.094, 0.4525, 0.452], ["H", "2a", 0.155, 0.0426, 0.2205], ["H", "2a", 0.1685, 0.982, 0.516], ["H", "2a", 0.2073, 0.8505, 0.7897], ["H", "2a", 0.3259, 0.2629, 0.2557], ["H", "2a", 0.3579, 0.7561, 0.277], ["H", "2a", 0.3637, 0.523, 0.1878], ["H", "2a", 0.3847, 0.073, 0.8478], ["H", "2a", 0.3981, 0.4832, 0.9962], ["H", "2a", 0.4148, 0.8279, 0.1106], ["H", "2a", 0.4267, 0.8235, 0.8733], ["H", "2a", 0.4622, 0.649, 0.7559], ["H", "2a", 0.4645, 0.3966, 0.5995], ["H", "2a", 0.4689, 0.1419, 0.4782], ["H", "2a", 0.4901, 0.3434, 0.4051], ["H", "2a", 0.4906, 0.0411, 0.6466], ["O", "2a", 0.4375, 0.3061, 0.5992], ["O", "2a", 0.4907, 0.6256, 0.5791], ["Br", "2a", 0.048, 0.1515, 0.0173]]}}, "values": {"formation_energy_eV_per_atom": -0.191, "energy_above_hull_meV_per_atom": 132, "cohesive_energy_eV_per_atom": 4.6, "band_gap_eV": 4.21, "gap_is_direct": false, "least_direct_gap_eV": 4.24, "density_g_per_cm3": 1.6, "volume_Å3_per_atom": 8.33, "magnetic_order": "none", "covalent_groups_of_non_metals_per_formula_unit": {"C15H21BrO2": 1}, "dimensions_of_bonding": 0, "is_polar": true, "nearest_neighbours_Å": {"H–O": 0.97, "C–H": 1.08, "C–C": 1.39, "C–Br": 1.91}, "neighbours": {"C1, C4, C7 and C12": "1 H at 1.08 to 1.09 Å and 2 C at 1.39 to 1.40 Å (C–C–C 119 to 121°)", "C2, C5, C6, C9, C13 and C15": "2 H at 1.09 to 1.10 Å (105 to 107° apart) and 2 C at 1.52 to 1.54 Å (C–C–C 115 to 119°)", "C3": "2 C at 1.39 Å (121° apart) and 1 Br at 1.91 Å", "C8": "3 C (1 at 1.39, 1 at 1.40 and 1 at 1.51 Å)", "C10": "1 H at 1.10 Å and 3 C (1 at 1.53 and 2 at 1.54 Å)", "C11 and C14": "1 H at 1.09 to 1.10 Å, 1 O at 1.43 to 1.45 Å and 2 C at 1.51 to 1.54 Å", "H1, H2, H3, H4, H5, H6, H7, H8, H9, H10, H11, H12, H13, H14, H15, H16, H17, H20 and H21": "1 C at 1.08 to 1.10 Å", "H18": "1 O at 0.98 Å, facing 1 O at 1.97 Å (O–H···O 173°)", "H19": "1 O at 0.97 Å, facing 1 O at 2.03 Å (O–H···O 151°)", "O1 and O2": "1 H at 0.97 to 0.98 Å and 1 C at 1.43 to 1.45 Å", "Br": "1 C at 1.91 Å"}, "lowest_mixture_of_other_formulas": [{"formula": "CH4", "space_group": "I-43m", "share_of_atoms": 0.513, "formation_energy_eV_per_atom": -0.258, "structure_is_from": "the Materials Project"}, {"formula": "C", "share_of_atoms": 0.282}, {"formula": "(H3O)Br·2H2O", "space_group": "Cc", "share_of_atoms": 0.141, "formation_energy_eV_per_atom": -0.978, "structure_is_from": "the Materials Project"}, {"formula": "(H3O)Br", "space_group": "R3m", "share_of_atoms": 0.064, "formation_energy_eV_per_atom": -0.827, "structure_is_from": "the Materials Project"}], "energy_above_that_mixture_meV_per_atom": 132}, "measured": ["Measured at 120 K: a = 5.579 Å, b = 9.128 Å, c = 13.476 Å and β = 95.89° (Journal of the American Chemical Society, 2007; COD 4110201). The relaxed volume is 4.8% smaller. In the measured cell, the relaxed fractional coordinates put every atom but H within 0.11 Å of its measured place, and every H within 0.25 Å. A measured place of H is often rough, above all where it was found with X-rays, which hardly see H and put it too near the atom that it is bonded to."], "notes_on_the_results": {"notes": ["DFT reaches this structure both by itself and after a learned potential has taken the relaxation's first steps. No distortion of lower symmetry was looked for, except any that an order of spins or orbitals brings, so the crystal may be unstable against one.", "The strongest bonds, judged by their lengths, form separate C₁₅H₂₁O₂Br groups, and the shortest contact between those is H–O at 1.97 Å. Between atoms other than H it is O–O at 2.92 Å.", "No moments survive from a start with parallel spins.", "The band gap is indirect, from the zone-boundary point k = (0.5, 0, −0.5) to the zone-boundary point k = (0.5, 0.5, 0). The least direct gap lies at the zone-boundary point k = (0.5, 0, −0.5). Here k is in the reciprocal axes of the conventional cell."]}, "run_times": {"relaxation_and_ground_state": ["The learned potential PET-MAD, first guess at the structure, which DFT may not use (78 atoms): 32 s on 4 vCPUs (Intel Xeon).", "r²SCAN+rVV10 single point, 2 runs (78 atoms, 16 k-points, spin-polarised): 17 to 35 s each on 16 vCPUs.", "r²SCAN+rVV10 relaxation, 4 runs (78 atoms): from 13 s (16 k-points, 2 steps) to 47 s (16 k-points, 11 steps) on 16 vCPUs, summing to 2.0 min.", "r²SCAN+rVV10 single point with band energies, 3 runs (78 atoms, 16 k-points): from 24 s (bands at 41 k-points) to 45 s (bands at 67 k-points) on 16 vCPUs (AMD EPYC), summing to 1.7 min.", "Together these used 75 vCPU-minutes."]}}